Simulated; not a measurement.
{"formula": "Na2CdSnS4", "space_group": "I-4", "property": "relaxed structure and ground state", "method": {"name": "OFR2", "program": "VASP 6.6.1", "in_general": "The crystal is relaxed with density functional theory in VASP, a plane-wave PAW code, using OFR2, a meta-GGA functional that takes the density's Laplacian in place of the orbitals' kinetic energy, with spin. DFT starts from a learned potential's guess (PET-MAD or PET-OMat) where that lies near the starting structure, and from the starting structure too where the guess goes far. A few collinear magnetic orders are tried wherever a moment survives, and the relaxation keeps the starting symmetry unless such an order lowers it. All this is at 0 K, for perfectly ordered crystals, without zero-point energy, spin–orbit coupling, a Hubbard U or long-range dispersion forces. VASP gives the energies, forces and stresses, and our own optimiser moves the atoms and the cell, with the stress corrected for the finite cutoff. In our tests 14 of 17 magnets with up to four atoms gave a result, for 4 to 38 core-hours each, and most larger ones hadn't after three hours on 16 CPUs. Its stress missed its energy's slope by enough to move the volumes of elemental H, Mn and Fe by 4 to 5%, and its forces on Zr were noisy by up to 0.08 eV/Å. Two elements that it doesn't take here converged in it to energies that seem too low by over 0.1 eV per atom, and a compound could do the same.", "caveats": ["In our tests this functional took one or more elements, which it isn't run on, to energies that seem too low by over 0.1 eV per atom. A compound could do the same."]}, "values": {"volume_Å3_per_atom": 26.04, "density_g_per_cm3": 3.23, "formation_energy_eV_per_atom": -0.841, "band_gap_eV": 2.06, "least_direct_gap_eV": 2.06, "magnetic_order": "none"}, "structure": {"cell": {"a": 6.44, "c": 10.044}, "sites": [["Na", "2a", 0, 0, 0], ["Na", "2c", 0, 0.5, 0.25], ["Cd", "2b", 0, 0, 0.5], ["Sn", "2d", 0, 0.5, 0.75], ["S", "8g", 0.2134, 0.2639, 0.6253]], "relaxed_in": "OFR2", "starting_structure": "a calculated one from the Materials Project", "before_relaxation": {"space_group": "C2", "cell": {"a": 9.004, "b": 10.498, "c": 6.467, "beta": 133.8}, "sites": [["Na", "2a", 0, 0, 0], ["Na", "2b", 0, 0.2537, 0.5], ["Cd", "2a", 0, 0.4873, 0], ["Sn", "2b", 0, 0.7374, 0.5], ["S", "4c", 0.2115, 0.6117, 0.4719], ["S", "4c", 0.2296, 0.8597, 0.9403]]}}, "notes_on_the_results": {"notes": ["Relaxed Na₂CdSnS₄: space group I-4, 8 atoms in the primitive cell, 26.04 Å³ per atom, 3.23 g/cm³", "The crystal began in space group C2 with 8 atoms in the primitive cell, and ended within 0.03 Å of this higher symmetry.", "Neighbours: Na1 has 4 S at 2.70 Å [NaS₄ tetrahedron, angles 103 to 124°]. Na2 has 4 S at 2.80 Å [NaS₄ tetrahedron, angles 102 to 127°]. Cd has 4 S at 2.52 Å [CdS₄ tetrahedron, angles 104 to 120°]. Sn has 4 S at 2.40 Å [SnS₄ tetrahedron, angles 106 to 117°]. S has 1 Sn at 2.40 Å, 1 Cd at 2.52 Å and 2 Na at 2.70 and 2.80 Å.", "Formation energy: −0.841 eV per atom, from bcc Na (space group Im-3m), hcp Cd (space group P6_3/mmc), grey Sn (space group Fd-3m) and orthorhombic S₈ (space group Fddd).", "Magnetism: no moments survive from a start with parallel spins.", "Band gap (OFR2): 2.06 eV, direct, at Γ."]}, "run_times": {"this_calculation": ["VASP, OFR2 single point (8 atoms, 3×3×3 k-mesh, spin-polarised, light settings): 1.9 min on 4 vCPUs (Intel Xeon).", "The learned potential PET-OMat, finite-difference Hessian to precondition DFT's relaxation, 3 runs (8 atoms): 8 to 14 s each on 4 vCPUs, summing to 32 s.", "VASP, OFR2 relaxation, 3 runs (8 atoms): from 4.2 min (3×3×3 k-mesh, 3 steps) to 14 min (5×5×5 k-mesh, 3 steps) on 16 vCPUs (AMD EPYC), summing to 22 min.", "VASP, OFR2 single point with band energies (8 atoms, 48 k-points, bands at 114 k-points): 2.9 min on 16 vCPUs (Intel Xeon).", "Together these used 6.9 vCPU-hours."]}}